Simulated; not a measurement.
{"formula": "Ba3(CO3)Cl4", "space_group": "Pnma", "property": "surface energy and band edges", "of": {"face": "(0 0 1)", "termination": "Cl, with Ba at 0.26 Å beneath it as cut"}, "method": {"name": "r²SCAN on a slab, with HSE06 for the band edges that are marked so", "program": "dft", "known_error": "In our tests on ten faces, ionisation energies were on average 0.4 eV off in HSE06 and 0.8 in r²SCAN, and up to 1.1 and 1.7 too low (MgO), and seven faces' affinities 0.3 and 0.4 eV off on average, and up to 0.9 and 1.2; the surface energy is untested."}, "notes": ["The band edges are the crystal's own, and leave out the face's states in the gap.", "The slab is bare and stoichiometric. A learned potential (PET-OMat) chose its cut and starting positions, from which r²SCAN relaxed it, with its middle held. A reconstruction may have been missed.", "The remaining notes are on the crystal's structure and ground state.", "The gap in r²SCAN is typically 20 to 30% too narrow, by our tests."], "caution": "Some of these results are doubtful; see the notes after them.", "values": {"surface_energy_J_per_m2": 0.36, "ionisation_energy_eV": 5.9, "electron_affinity_eV": 0.5, "ionisation_energy_hse06_eV": 6.77, "electron_affinity_hse06_eV": 0.26, "gap_at_face_eV": 5.19, "empty_surface_states_below_conduction_bottom_eV": 0.2, "tensile_surface_stress_averaged_over_directions_N_per_m": 0.4, "outer_atoms_move_out_from_slab_middle_A": {"Cl": -0.19}}, "structure": {"cell": {"a": 8.411, "b": 9.557, "c": 12.472}, "sites": [["Ba", "4c", 0.045, 0.25, 0.0354], ["Ba", "8d", 0.0501, 0.5075, 0.3195], ["C", "4c", 0.2775, 0.25, 0.2887], ["O", "4c", 0.1403, 0.25, 0.2437], ["O", "8d", 0.1573, 0.6324, 0.8137], ["Cl", "4c", 0.1617, 0.25, 0.7965], ["Cl", "4c", 0.4514, 0.25, 0.0143], ["Cl", "8d", 0.1952, 0.5409, 0.08]], "relaxed_in": "r²SCAN", "starting_structure": "a calculated one from the Materials Project", "slab": {"atoms": 88, "thickness_A": 24.9, "surface_cell": {"a": 8.41, "b": 9.56, "gamma": 90.0}}}, "ground_state": {"method": "r²SCAN", "program": "dft", "energy_above_hull_meV_per_atom": 0, "magnetic_order": "none"}, "notes_on_the_results": {"notes": ["The lowest of the face's empty states lies only 0.70 eV under the vacuum level, and so may reach well outside the face.", "The cut breaks 12.4 Ba–Cl (3.14 to 3.36 Å) bonds per nm², besides 5.0 Ba–Cl (3.92 Å) contacts, for the two new faces together."]}, "run_times": {"this_property": ["The learned potential PET-OMat, first guess at the structure, which DFT may not use (44 atoms): 11 s on 4 vCPUs (Intel Xeon).", "The learned potential PET-OMat, screening and relaxations of candidate slabs, 4 runs: from 2.8 min (at most 128 atoms, 1 face) to 12 min (at most 200 atoms, 4 faces) on 16 vCPUs (AMD EPYC), summing to 29 min.", "r²SCAN relaxation in a fixed cell, 6 runs (4 k-points, cell with vacuum): from 21 s (44 atoms, 5 steps) to 1.7 min (132 atoms, 6 steps) on 16 vCPUs, summing to 6.9 min.", "r²SCAN single point, 11 runs: from 8 s (44 atoms, 18 k-points) to 82 s (132 atoms, 6 k-points, cell with vacuum) on 16 vCPUs, summing to 5.9 min.", "r²SCAN single point (44 atoms, 4 k-points, cell with vacuum): 81 s on 4 vCPUs (Intel Xeon).", "r²SCAN single point with band energies, 3 runs (bands at 14 k-points, cell with vacuum): from 84 s (88 atoms, 9 k-points) to 5.4 min (132 atoms, 6 k-points) on 16 vCPUs, summing to 11 min.", "r²SCAN single point with band energies (44 atoms, 8 k-points, bands at 1 k-point): 54 s on 4 vCPUs (Intel Xeon).", "HSE06 single point with band energies (44 atoms, 4 k-points, bands at 1 k-point): 18 s on 32 vCPUs (Intel Xeon).", "HSE06 single point, 3 runs (cell with vacuum): from 70 s (44 atoms, 4 k-points) to 2.1 min (88 atoms, 2 k-points) on 16 vCPUs (AMD EPYC), summing to 4.8 min.", "Together these used 16 vCPU-hours.", "These runs were for 3 cuts of its faces together."]}}